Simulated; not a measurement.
{"formula": "Sr3P2", "space_group": "Ia-3", "property": "band gap", "method": {"name": "HSE06, without phonons or spin–orbit coupling, but for the values that name the coupling", "program": "dft", "known_error": "In our tests on 150 semiconductors to which it gave 1 to 4 eV, HSE06 missed the measured gap by 0.3 eV on average, and was up to about 1 eV too narrow in ionic ones."}, "caution": "The crystal's structure or ground state is in some doubt; see the notes after the results.", "structure": {"cell": {"a": 14.187}, "sites": [["Sr", "48e", 0.0967, 0.1392, 0.6321], ["P", "8a", 0, 0, 0], ["P", "24d", 0.287, 0, 0.25]], "relaxed_in": "r²SCAN+rVV10", "starting_structure": "a guess, made by putting other elements into another crystal's structure, and relaxing or resizing it with learned potentials"}, "values": {"band_gap_eV": 2.03, "gap_type": "indirect", "valence_top_at": "H", "conduction_bottom_at": "Γ", "least_direct_gap_eV": 2.07, "least_direct_gap_at": "Γ", "band_gap_with_spin_orbit_eV": 2.02}, "ground_state": {"method": "r²SCAN+rVV10", "program": "dft", "energy_above_hull_meV_per_atom": 28, "band_gap_eV": 1.67, "magnetic_order": "none"}, "notes_on_the_results": {"notes": ["The gap with spin–orbit coupling is HSE06's, less the 0.01 eV that the coupling takes from the gap in r²SCAN on this structure.", "The remaining notes are on the crystal's structure and ground state.", "The crystal lies 28 meV per atom above another structure of this formula, one from the Materials Project in space group I-42d."]}, "run_times": {"this_property": ["HSE06 single point with band energies (40 atoms, 2×2×2 k-mesh, bands at 1 k-point): 24 s on 32 vCPUs (AMD EPYC).", "r²SCAN single point (40 atoms, 2×2×2 k-mesh): 22 s on 4 vCPUs (AMD EPYC).", "r²SCAN single point (40 atoms, 3×3×3 k-mesh): 9 s on 16 vCPUs (AMD EPYC).", "r²SCAN single point with band energies, 2 runs (40 atoms, 2×2×2 k-mesh): 11 s (bands at 4 k-points) and 14 s (bands at 8 k-points) on 16 vCPUs (AMD EPYC).", "r²SCAN+SOC single point with band energies (40 atoms, 2×2×2 k-mesh, with a search for the band edges over many further k-points): 47 s on 16 vCPUs (AMD EPYC).", "Together these used 36 vCPU-minutes.", "Of these, the runs added for a study of the band edges with spin–orbit coupling (methods run: r²SCAN, r²SCAN+SOC) used 23 vCPU-minutes.", "A calculation may also rest on runs that weren't added for it."]}}